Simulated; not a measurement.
{"formula": "Ag6HgF12", "space_group": "R-3", "property": "Bader charges", "method": {"name": "r²SCAN, with Bader's analysis of the density", "program": "our DFT code", "known_error": "In our tests on over 100 crystals, our DFT code's and VASP's mean charges of an element differed by 0.01 e in the median, and by about 0.3 e at most, in perchlorates, where our DFT code's match a calculation with all the electrons."}, "notes": ["A Bader charge is not an oxidation state: in a salt it's usually smaller, and in an alloy it also counts how the atoms share the space.", "Our own script averages the atoms' charges, and gives any maximum of the density on a bond between two like atoms of a non-metal or metalloid to those atoms.", "Electrons between the atoms, as in an electride, count as an atom's unless the density has a maximum there.", "The values leave out spin–orbit coupling.", "The remaining notes are on the crystal's structure and ground state.", "Without a U, r²SCAN can turn an insulating oxide or halide with moments into a metal.", "r²SCAN can give a metal moments that are too large, or that the real one lacks, and can choose the wrong order."], "structure": {"cell": {"a": 10.409, "c": 9.156}, "sites": [["Ag", "18f", 0.0465, 0.2543, 0.6485], ["Hg", "3a", 0, 0, 0], ["F", "18f", 0.016, 0.2316, 0.4046], ["F", "18f", 0.0417, 0.2045, 0.8753]], "relaxed_in": "r²SCAN", "starting_structure": "a calculated one from the Alexandria database"}, "values": {"mean_charges_e": {"Ag": 1.12, "Hg": 1.37, "F": -0.68}, "mean_basin_volumes_Å3": {"Ag": 17.2, "Hg": 18.0, "F": 13.7}}, "ground_state": {"method": "r²SCAN", "program": "our DFT code", "energy_above_hull_meV_per_atom": 39, "magnetic_order": "ferromagnetic"}, "run_times": {"this_property": ["Our DFT code, r²SCAN single point with Bader charges (19 atoms, 432 k-points, spin-polarised): 1.8 min on 16 vCPUs (Intel Xeon)."]}}